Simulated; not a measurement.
{"material": "amorphous Ge₂₃Sb₂₃Ga₁₃Se₄₁", "nominal_atomic_percent": {"Ga": 13.0, "Ge": 23.0, "Sb": 23.0, "Se": 41.0}, "how_its_cells_were_made": "A learned potential (a NEP) cooled 6 melts of about 100 atoms (starting temperature 1200 K) at 0.7 K/ps, under 0.3 GPa, and another, PET-MAD, annealed them. VASP, in r²SCAN+rVV10 without spin, then relaxed each glass's atoms and volume at 0 K. The melts were cooled under a load, which was chosen to bring six trial glasses near their measured densities. So fast a quench leaves more disorder than a real glass has, and the composition may really crystallise or unmix.", "cell": "Number 3 of 6. One cell's values scatter about the glass's.", "atoms_in_the_cell": {"Ga": 13, "Ge": 23, "Sb": 23, "Se": 41}, "structure": {"method": "A learned potential's quench, last relaxed in r²SCAN+rVV10 by our DFT code.", "cubic_cell_side_angstrom": 13.975, "positions_angstrom": {"Ga": [[5.14, 7.9, 8.98], [8.82, 12.25, 0.25], [12.08, 0.45, 7.6], [8.32, 1.37, 6.7], [12.87, 3.65, 13.89], [2.03, 8.9, 6.93], [6.81, 3.39, 9.11], [7.51, 11.87, 7.43], [4.08, 1.32, 10.53], [12.72, 11.48, 1.55], [5.2, 12.89, 13.31], [11.17, 10.4, 7.73], [12.76, 9.11, 4.66]], "Ge": [[0.81, 2.49, 6.13], [10.75, 2.68, 2.5], [3.9, 11.23, 9.99], [0.68, 3.17, 11.0], [12.41, 8.22, 8.26], [5.23, 6.18, 3.53], [4.26, 8.91, 0.84], [2.11, 5.96, 13.26], [10.43, 3.04, 5.08], [6.94, 3.74, 12.5], [3.41, 7.8, 2.93], [7.49, 6.7, 2.71], [7.56, 10.09, 11.82], [0.17, 11.35, 9.49], [7.99, 5.71, 11.36], [11.14, 0.5, 1.37], [10.6, 5.81, 11.32], [11.15, 10.94, 12.36], [1.63, 12.62, 11.22], [12.51, 4.12, 8.31], [4.48, 3.02, 12.31], [5.87, 13.48, 4.91], [4.06, 1.94, 0.51]], "Sb": [[8.85, 3.63, 0.57], [3.82, 13.21, 6.67], [7.5, 7.58, 13.13], [11.79, 0.22, 12.68], [3.78, 9.46, 4.99], [13.73, 7.88, 0.99], [1.97, 0.38, 1.43], [1.97, 4.37, 1.42], [13.6, 11.78, 12.99], [6.21, 5.32, 5.89], [6.17, 8.11, 6.56], [9.46, 6.43, 0.91], [9.02, 8.04, 6.53], [2.03, 8.61, 13.3], [13.75, 8.74, 10.5], [9.38, 12.84, 11.73], [1.12, 6.44, 3.11], [4.62, 3.91, 2.29], [10.7, 3.14, 12.4], [3.76, 2.17, 4.45], [2.66, 12.08, 4.28], [3.21, 3.78, 6.83], [9.45, 9.68, 4.1]], "Se": [[6.65, 11.04, 0.04], [12.76, 3.94, 5.92], [7.6, 2.06, 10.95], [5.26, 9.32, 11.04], [9.0, 13.69, 2.08], [8.54, 5.77, 4.72], [4.83, 2.18, 8.25], [12.45, 4.29, 2.19], [10.98, 6.0, 8.7], [1.25, 11.15, 7.35], [4.76, 12.84, 2.89], [6.16, 0.84, 0.34], [7.82, 13.93, 8.5], [0.66, 4.76, 8.98], [11.86, 12.36, 9.07], [2.95, 12.32, 0.06], [8.84, 10.09, 8.41], [2.73, 7.75, 8.93], [10.58, 10.41, 0.75], [11.8, 11.1, 5.56], [0.21, 9.94, 2.8], [11.18, 8.83, 11.23], [1.23, 2.47, 3.77], [11.71, 2.13, 9.31], [13.68, 5.73, 12.87], [10.48, 0.6, 5.73], [1.75, 0.96, 10.01], [2.89, 4.6, 11.36], [11.14, 7.66, 3.66], [8.54, 3.65, 7.54], [0.41, 1.66, 13.56], [5.32, 13.15, 10.87], [0.24, 0.26, 6.6], [7.19, 9.02, 2.88], [6.95, 1.66, 4.72], [5.21, 6.73, 13.95], [5.12, 11.14, 7.74], [12.76, 13.47, 2.81], [7.64, 11.89, 5.09], [6.02, 5.6, 9.94], [13.87, 7.66, 6.34]]}}, "density": {"method": "The volume that VASP's r²SCAN+rVV10 gave after the learned potential's quench.", "known_error": "It was about 4% under the measured density in 32 chalcogenide glasses and films.", "g_per_cm3": 5.24}, "thermal_conductivity": {"method": "Calculated by the harmonic theory of Allen and Feldman, in r²SCAN+rVV10 without spin, by our plane-wave PAW DFT code. That relaxed the cell's atoms again at its volume, to 0.003 eV/Å, and found its force constants by perturbation theory, at 420 eV and Γ. They were interpolated to 4×4×4 wavevectors. The long-ranged forces of the Born charges are left out in this cell, where the filled and empty levels at that k-point, which may be a defect's, lie within 0.5 eV, and the levels there are smeared by 0.05 eV. A mode's diffusivity sums its couplings to the others by the heat flux, and we gave that sum's delta function a Gaussian's standard deviation of 0.41 meV, which is four spacings of the lower half of the modes. The modes have Bose–Einstein statistics, and the structure is frozen at every temperature. Anharmonicity, the long free paths of sound waves, any electrons' heat and a film's interfaces are left out.", "known_error": "It usually reads low, and it failed its check on changes. For about 35 chalcogenide glasses and films at room temperature, it gave a median of about 0.75 of the measured value, and 0.6 to 1.15 for eight in ten. Most bulk selenides read about 0.7, as did Ge₂Sb₂Te₅, the best-measured film, while one laboratory's films and two Te-rich glasses mostly read high. It followed the changes among bulk Ge–Ga–Se glasses, but among like tellurides it did worse than assuming none. Other temperatures are unchecked, and many such glasses soften or crystallise below 600 K.", "at_300_k_w_per_m_k": 0.185, "along_x_y_and_z_at_300_k_w_per_m_k": [0.189, 0.181, 0.184], "by_temperature_w_per_m_k": {"100 K": 0.166, "150 K": 0.177, "200 K": 0.181, "250 K": 0.183, "300 K": 0.185, "400 K": 0.186, "500 K": 0.186, "600 K": 0.187}}, "run_times": ["r²SCAN+rVV10 relaxation, perturbation theory and Allen–Feldman sums in our DFT code (100 atoms): 3,059 s on 16 vCPUs (AMD EPYC)."]}